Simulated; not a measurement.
{"formula": "Ba2Ge5Si3O18", "space_group": "P-6", "property": "infrared spectrum", "method": {"name": "r²SCAN, from the harmonic vibrations at Γ and the Born charges", "program": "dft", "known_error": "In our tests of r²SCAN on 200 measured infrared and Raman lines of 41 crystals, half of the frequencies were within 1.6% and nine in ten within 7%, soft ones worst, but no intensity was compared with a measurement."}, "notes": ["By symmetry, the optical modes are 16A′ + 12E″, seen in Raman spectra alone; 11A″, seen in infrared spectra alone; and 15E′, seen in both Raman and infrared spectra.", "Only a few kinds of bond are examined in naming a mode's motion, so it may also stretch others.", "The lines are at their harmonic, transverse frequencies. Stability away from Γ wasn't calculated. Intensities are areas, averaged over directions and for a mole of the formula as it's written. A relative one has the largest as 100, and is null where symmetry forbids the line. Brackets give the direction of the field that is absorbed. Only the main shares of the kinetic energy are given.", "The remaining notes are on the crystal's structure and ground state.", "The gap in r²SCAN is typically 20 to 30% too narrow, by our tests."], "values": {"infrared_active_lines": 26, "strongest_line_cm-1": 837, "its_intensity_km_per_mol": 3348, "total_intensity_km_per_mol": 19664, "highest_polar_longitudinal_frequency_cm-1": 1132, "lines": [{"frequency_cm-1": 63, "symmetry": "A″ (∥ c)", "relative_intensity": 3, "raman_active": false, "kinetic_energy": "Ba 72%"}, {"frequency_cm-1": 69, "symmetry": "E″", "relative_intensity": null, "raman_active": true, "kinetic_energy": "Ba 60%, O 28%"}, {"frequency_cm-1": 73, "symmetry": "A′", "relative_intensity": null, "raman_active": true, "kinetic_energy": "Ba 92%"}, {"frequency_cm-1": 86, "symmetry": "E″", "relative_intensity": null, "raman_active": true, "kinetic_energy": "O 58%, Ba 30%"}, {"frequency_cm-1": 106, "symmetry": "E′ (⊥ c)", "relative_intensity": 9, "raman_active": true, "kinetic_energy": "Ba 70%, Ge 17%"}, {"frequency_cm-1": 134, "symmetry": "E′ (⊥ c)", "relative_intensity": 2, "raman_active": true, "kinetic_energy": "O 45%, Ge 36%, Si 17%"}, {"frequency_cm-1": 144, "symmetry": "A″ (∥ c)", "relative_intensity": 0, "raman_active": false, "kinetic_energy": "O 92%"}, {"frequency_cm-1": 149, "symmetry": "E″", "relative_intensity": null, "raman_active": true, "kinetic_energy": "O 65%, Ge 32%"}, {"frequency_cm-1": 165, "symmetry": "A′", "relative_intensity": null, "raman_active": true, "kinetic_energy": "Ge 76%, O 17%"}, {"frequency_cm-1": 180, "symmetry": "E″", "relative_intensity": null, "raman_active": true, "kinetic_energy": "O 61%, Ge 33%"}, {"frequency_cm-1": 188, "symmetry": "A″ (∥ c)", "relative_intensity": 0, "raman_active": false, "kinetic_energy": "O 75%"}, {"frequency_cm-1": 202, "symmetry": "A′", "relative_intensity": null, "raman_active": true, "kinetic_energy": "O 70%, Ge 18%"}, {"frequency_cm-1": 203, "symmetry": "E′ (⊥ c)", "relative_intensity": 5, "raman_active": true, "kinetic_energy": "Ge 49%, O 46%"}, {"frequency_cm-1": 212, "symmetry": "E″", "relative_intensity": null, "raman_active": true, "kinetic_energy": "O 65%, Ge 28%"}, {"frequency_cm-1": 230, "symmetry": "E″", "relative_intensity": null, "raman_active": true, "kinetic_energy": "O 85%"}, {"frequency_cm-1": 244, "symmetry": "E′ (⊥ c)", "relative_intensity": 11, "raman_active": true, "kinetic_energy": "O 48%, Ge 46%"}, {"frequency_cm-1": 266, "symmetry": "A′", "relative_intensity": null, "raman_active": true, "kinetic_energy": "O 45%, Ge 43%"}, {"frequency_cm-1": 276, "symmetry": "E′ (⊥ c)", "relative_intensity": 4, "raman_active": true, "kinetic_energy": "O 78%"}, {"frequency_cm-1": 279, "symmetry": "A″ (∥ c)", "relative_intensity": 35, "raman_active": false, "kinetic_energy": "O 62%, Ge 35%"}, {"frequency_cm-1": 283, "symmetry": "A″ (∥ c)", "relative_intensity": 7, "raman_active": false, "kinetic_energy": "O 76%, Ge 20%"}, {"frequency_cm-1": 284, "symmetry": "A′", "relative_intensity": null, "raman_active": true, "kinetic_energy": "Ge 51%, O 30%, Si 19%"}, {"frequency_cm-1": 337, "symmetry": "E″", "relative_intensity": null, "raman_active": true, "kinetic_energy": "O 60%, Ge 33%"}, {"frequency_cm-1": 349, "symmetry": "A′", "relative_intensity": null, "raman_active": true, "kinetic_energy": "O 70%, Si 26%"}, {"frequency_cm-1": 358, "symmetry": "E′ (⊥ c)", "relative_intensity": 32, "raman_active": true, "kinetic_energy": "O 60%, Ge 29%"}, {"frequency_cm-1": 362, "symmetry": "A″ (∥ c)", "relative_intensity": 4, "raman_active": false, "kinetic_energy": "O 58%, Ge 41%"}, {"frequency_cm-1": 402, "symmetry": "A′", "relative_intensity": null, "raman_active": true, "kinetic_energy": "Ge 68%, O 31%"}, {"frequency_cm-1": 403, "symmetry": "E′ (⊥ c)", "relative_intensity": 17, "raman_active": true, "kinetic_energy": "O 82%, Si 16%"}, {"frequency_cm-1": 407, "symmetry": "E″", "relative_intensity": null, "raman_active": true, "kinetic_energy": "O 88%"}, {"frequency_cm-1": 413, "symmetry": "A″ (∥ c)", "relative_intensity": 0, "raman_active": false, "kinetic_energy": "O 97%"}, {"frequency_cm-1": 433, "symmetry": "E′ (⊥ c)", "relative_intensity": 36, "raman_active": true, "kinetic_energy": "O 82%"}, {"frequency_cm-1": 466, "symmetry": "E″", "relative_intensity": null, "raman_active": true, "kinetic_energy": "O 85%"}, {"frequency_cm-1": 467, "symmetry": "E′ (⊥ c)", "relative_intensity": 8, "raman_active": true, "kinetic_energy": "O 74%, Ge 17%"}, {"frequency_cm-1": 506, "symmetry": "A′", "relative_intensity": null, "raman_active": true, "kinetic_energy": "O 93%"}, {"frequency_cm-1": 515, "symmetry": "A′", "relative_intensity": null, "raman_active": true, "kinetic_energy": "O 91%"}, {"frequency_cm-1": 521, "symmetry": "A″ (∥ c)", "relative_intensity": 3, "raman_active": false, "kinetic_energy": "O 85%"}, {"frequency_cm-1": 534, "symmetry": "E″", "relative_intensity": null, "raman_active": true, "kinetic_energy": "O 58%, Si 27%"}, {"frequency_cm-1": 535, "symmetry": "A′", "relative_intensity": null, "raman_active": true, "kinetic_energy": "O 88%"}, {"frequency_cm-1": 551, "symmetry": "E′ (⊥ c)", "relative_intensity": 41, "raman_active": true, "kinetic_energy": "O 63%, Ge 37%"}, {"frequency_cm-1": 564, "symmetry": "A′", "relative_intensity": null, "raman_active": true, "kinetic_energy": "O 94%"}, {"frequency_cm-1": 584, "symmetry": "A″ (∥ c)", "relative_intensity": 0, "raman_active": false, "kinetic_energy": "O 69%, Si 27%"}, {"frequency_cm-1": 637, "symmetry": "A′", "relative_intensity": null, "raman_active": true, "kinetic_energy": "Si 60%, O 35%"}, {"frequency_cm-1": 744, "symmetry": "E′ (⊥ c)", "relative_intensity": 49, "raman_active": true, "kinetic_energy": "Si 59%, O 41%", "motion": "stretches Si–O"}, {"frequency_cm-1": 786, "symmetry": "E′ (⊥ c)", "relative_intensity": 63, "raman_active": true, "kinetic_energy": "O 87%"}, {"frequency_cm-1": 803, "symmetry": "E″", "relative_intensity": null, "raman_active": true, "kinetic_energy": "O 84%"}, {"frequency_cm-1": 819, "symmetry": "A′", "relative_intensity": null, "raman_active": true, "kinetic_energy": "O 92%"}, {"frequency_cm-1": 837, "symmetry": "A″ (∥ c)", "relative_intensity": 100, "raman_active": false, "kinetic_energy": "O 81%"}, {"frequency_cm-1": 894, "symmetry": "A′", "relative_intensity": null, "raman_active": true, "kinetic_energy": "O 90%"}, {"frequency_cm-1": 899, "symmetry": "E′ (⊥ c)", "relative_intensity": 10, "raman_active": true, "kinetic_energy": "O 96%"}, {"frequency_cm-1": 952, "symmetry": "E′ (⊥ c)", "relative_intensity": 69, "raman_active": true, "kinetic_energy": "O 73%, Si 26%", "motion": "stretches Si–O"}, {"frequency_cm-1": 954, "symmetry": "A′", "relative_intensity": null, "raman_active": true, "kinetic_energy": "O 79%, Si 21%", "motion": "stretches Si–O"}, {"frequency_cm-1": 989, "symmetry": "E″", "relative_intensity": null, "raman_active": true, "kinetic_energy": "O 64%, Si 35%", "motion": "stretches Si–O"}, {"frequency_cm-1": 1016, "symmetry": "E′ (⊥ c)", "relative_intensity": 34, "raman_active": true, "kinetic_energy": "O 87%", "motion": "stretches Si–O"}, {"frequency_cm-1": 1051, "symmetry": "A′", "relative_intensity": null, "raman_active": true, "kinetic_energy": "O 74%, Si 25%", "motion": "stretches Si–O"}, {"frequency_cm-1": 1088, "symmetry": "A″ (∥ c)", "relative_intensity": 43, "raman_active": false, "kinetic_energy": "O 66%, Si 33%", "motion": "stretches Si–O"}]}, "structure": {"cell": {"a": 6.692, "c": 9.763}, "sites": [["Ba", "2g", 0, 0, 0.2532], ["Ge", "2h", "1/3", "2/3", 0.2579], ["Ge", "3j", 0.4496, 0.0247, 0], ["Si", "3k", 0.457, 0.4153, 0.5], ["O", "3j", 0.3845, 0.2518, 0], ["O", "3k", 0.4105, 0.1481, 0.5], ["O", "6l", 0.0987, 0.6666, 0.3628], ["O", "6l", 0.1152, 0.4237, 0.1487]], "relaxed_in": "r²SCAN", "starting_structure": "a calculated one from the Materials Project"}, "ground_state": {"method": "r²SCAN", "program": "dft", "energy_above_hull_meV_per_atom": 12, "magnetic_order": "none"}, "notes_on_the_results": {"notes": ["The Born charges, as means over directions and each element's atoms, are 2.75 for Ba, 3.63 for Ge, 3.35 for Si and −1.87 for O. A line's dipole needn't follow from the mean Born charges, since their principal values run from 2.96 to 4.67 for Ge and from −2.94 to −1.04 for O."]}, "run_times": {"this_property": ["r²SCAN DFPT Γ-point phonons, permittivity and Born charges with their ground state (28 atoms, 48 k-points, further k-points of its own for the field's response): 59 s on 16 vCPUs (AMD EPYC)."]}}